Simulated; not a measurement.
{"formula": "Ba4Fe3MoO12", "space_group": "P4/mmm", "property": "magnetic ground state among collinear orders", "method": {"name": "r²SCAN+U (U = 2.5 eV on Fe and 2.7 eV on Mo)", "program": "dft", "known_error": "On oxides and halides with a U in our tests, it told rightly whether a magnet has a net moment or is an antiferromagnet in 158 of 184, missed measured ordered moments by 0.3 μB on average, and gave an order to 10 of 11 that really have none. Its competing phases and elements may have used any of our builds. Put on one zero, their energies agreed within 0.13 meV per atom in nine of ten, but about one magnetic run in fifty ended in another state."}, "notes": ["The moments are spins alone, and a site's is that within a sphere whose radius is about 0.4 of its atom's shortest bond.", "A label such as Fe1 counts that element's sites, in the structure's order.", "In our tests on oxides, the gap in r²SCAN with a U missed measured ones by 0.5 eV on average, and was about as often too wide as too narrow."], "caution": "Some of these results are doubtful; see the notes after them.", "values": {"magnetic_order": "ferrimagnetic", "kind_of_order_is_decided_in_this_method": true, "net_moment_μB_per_formula_unit": 4.0, "magnetisation_T": 0.18, "site_moments_μB": {"Fe1": 3.87, "Fe2": -4.01, "Fe3": 3.54, "O2": 0.07, "O3": 0.11, "O4": -0.08}, "list_of_orders": [{"order": "the ground state's order (spins opposed in none of the Fe1–Fe3 pairs at 4.00 Å, all of the Fe1–Fe2 pairs at 4.06 Å and none of the Fe1–Fe1 pairs at 5.65 Å)", "energy_meV_per_magnetic_atom": -39}, {"order": "spins opposed in half of the Fe1–Fe3 pairs at 4.00 Å, all of the Fe1–Fe2 pairs at 4.06 Å and half of the Fe1–Fe1 pairs at 5.65 Å", "energy_meV_per_magnetic_atom": -28}, {"order": "spins opposed in none of the Fe1–Fe3 pairs at 4.00 Å, half of the Fe1–Fe2 pairs at 4.06 Å and none of the Fe1–Fe1 pairs at 5.65 Å", "energy_meV_per_magnetic_atom": -25}, {"order": "parallel spins", "energy_meV_per_magnetic_atom": 0}, {"order": "spins opposed in all of the Fe1–Fe3 pairs at 4.00 Å, all of the Fe1–Fe2 pairs at 4.06 Å and none of the Fe1–Fe1 pairs at 5.65 Å", "energy_meV_per_magnetic_atom": 39}]}, "structure": {"cell": {"a": 5.647, "c": 8.127}, "sites": [["Ba", "4i", 0, 0.5, 0.241], ["Fe", "1a", 0, 0, 0], ["Fe", "1b", 0, 0, 0.5], ["Fe", "1c", 0.5, 0.5, 0], ["Mo", "1d", 0.5, 0.5, 0.5], ["O", "2g", 0, 0, 0.2469], ["O", "2h", 0.5, 0.5, 0.266], ["O", "4j", 0.2603, 0.2603, 0], ["O", "4k", 0.2584, 0.2584, 0.5]], "relaxed_in": "r²SCAN+U (U = 2.5 eV on Fe and 2.7 eV on Mo)", "starting_structure": "a guess, made by putting other elements into another crystal's structure, and relaxing or resizing it with learned potentials"}, "ground_state": {"method": "r²SCAN+U", "program": "dft", "energy_above_hull_meV_per_atom": 19}, "notes_on_the_results": {"notes": ["By their coarse meshes of k-points, the list's energies can be several meV off.", "Spins are parallel out to 3.99 Å, and opposed in all of the Fe1–Fe2 pairs at 4.06 Å and in none of the Fe1–Fe1 pairs at 5.65 Å. The pairs that O bridges at over 140° are Fe–O–Fe at 3.99 Å (180°), all parallel; and Fe–O–Fe at 4.06 Å (180°), all opposed.", "This is the lowest state found from 13 collinear starts. The list's distances and energies, per Fe, are from rougher runs with fewer k-points, on the structure relaxed from parallel spins. With the two compared states relaxed and with the full k-points, this state lies 39 meV per Fe below parallel spins. The list leaves out further states, from −16.7 up. In the list, the state at +39 is a metal.", "The electrons with a U may settle in several states, and this is the lowest that a search found in this cell."]}}